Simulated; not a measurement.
{"series": "A free film of HfO2 with faces that come from the fluorite cube's {100}, 6 layers of cations thick, at its crystal's own lattice, with 1 × (HF taken up) on each face of the cell", "what_changes": "the phase and its face", "about": "These values are gathered from the members' own records, and the series may have further members that aren't given here. A pair of members is compared in the methods that have both. The methods disagree on it if two put it in opposite orders, each by more than any stated margin, and it's otherwise too close to tell if one is within that margin. Signs are counted likewise. A percentage is null where the mean size is within the margin. Agreement between methods doesn't show that they're right.", "quantities": [{"quantity": "the mean surface energy of its two faces, against free HF at 0 K, in J/m²", "methods_and_checks": ["Single points, in VASP unless another code is named, on r²SCAN+rVV10 structures that the learned potential PET-MAD searched, at 0 K with static nuclei. One-shot HSE06 is HSE06's energy and levels on r²SCAN+rVV10's orbitals, without self-consistency. It hasn't been checked against measurements. A search with twice the effort, from another seed, found a lower form, by over 0.02 J/m², in 3 of 34 films with an ending or moved ions that keep their phase. The largest gain was 0.09 J/m², or 8% of their mean surface energy. The records give the forms so found, but a film with no such start may have missed as much."], "members": [{"member": "antipolar orthorhombic (Pbca), (100)", "note": "The bare film that its change counts from is only metastable, 0.37 J/m² over one that has left the phase, in r²SCAN+rVV10.", "r²SCAN+rVV10": 0.792, "r²SCAN": 0.599, "PBEsol": 0.544, "LDA": 0.556, "one-shot HSE06": 0.552, "HSE06": 0.545}, {"member": "monoclinic (P2₁/c), (001)", "r²SCAN+rVV10": 0.355, "r²SCAN": 0.181, "PBEsol": 0.184, "LDA": 0.185, "one-shot HSE06": 0.178, "HSE06": 0.175}, {"member": "monoclinic (P2₁/c), (010)", "r²SCAN+rVV10": 0.518, "r²SCAN": 0.347, "PBEsol": 0.345, "LDA": 0.351, "one-shot HSE06": 0.346, "HSE06": 0.343}, {"member": "monoclinic (P2₁/c), (100)", "r²SCAN+rVV10": 0.7, "r²SCAN": 0.525, "PBEsol": 0.479, "LDA": 0.505, "one-shot HSE06": 0.491, "HSE06": 0.486}, {"member": "non-polar orthorhombic (Pbcn), (100)", "note": "It was cut through a plane of cations, which left at least one face grooved or stepped, with its outer plane only partly filled. Its layers here are equal groups of cations in order of their heights as cut, and one may span two planes. It lies on another cut of the crystal than the one that breaks the fewest bonds, on which it ended higher or left its phase. Like films may lie on either cut, and a difference between them can be mainly due to that. The bare film that its change counts from lies on another cut of the crystal, so that change includes rearranging the film from one cut to the other. The bare film that its change counts from is only metastable, 0.37 J/m² over one that has left the phase, in r²SCAN+rVV10.", "r²SCAN+rVV10": 0.674, "r²SCAN": 0.487, "PBEsol": 0.38, "LDA": 0.445, "one-shot HSE06": 0.404, "HSE06": 0.398}, {"member": "polar orthorhombic (Pca2₁), (001)", "note": "It has left its phase, as it was cut, and its middle fits the monoclinic (P2₁/c) crystal."}, {"member": "polar orthorhombic (Pca2₁), (010)", "note": "The bare film that its change counts from is only metastable, 0.44 J/m² over one that has left the phase, in r²SCAN+rVV10.", "r²SCAN+rVV10": 0.749, "r²SCAN": 0.564, "PBEsol": 0.508, "LDA": 0.52, "one-shot HSE06": 0.525, "HSE06": 0.519}, {"member": "polar orthorhombic (Pca2₁), (100)", "note": "The bare film that its change counts from is only metastable, 0.06 J/m² over one that has left the phase, in r²SCAN+rVV10.", "r²SCAN+rVV10": 0.306, "r²SCAN": 0.124, "PBEsol": 0.12, "LDA": 0.096, "one-shot HSE06": 0.122, "HSE06": 0.118}, {"member": "tetragonal (P4₂/nmc), (001)", "note": "It has left its phase, as it was cut, and its middle fits the monoclinic (P2₁/c) crystal. The bare film that its change counts from is only metastable, 0.19 J/m² over one that has left the phase, in r²SCAN+rVV10."}, {"member": "tetragonal (P4₂/nmc), (110)", "note": "A film that we count as having left this phase is 0.78 J/m² lower in r²SCAN+rVV10. Any faces with which it leaves its phase are passed over, so its faces needn't be those that it has at other thicknesses.", "r²SCAN+rVV10": 0.693, "r²SCAN": 0.499, "PBEsol": 0.504, "LDA": 0.548, "one-shot HSE06": 0.505, "HSE06": 0.502}], "agreement": {"margin": 0.02, "all methods": {"on_each_member's_sign": {"agree": 8, "disagree": 0}, "on_each_pair's_order": {"agree": 23, "disagree": 2, "too_close_to_tell": 3}}, "r²SCAN against r²SCAN+rVV10": {"on_each_member's_sign": {"agree": 8, "disagree": 0}, "on_each_pair's_order": {"agree": 26, "disagree": 0, "too_close_to_tell": 2}, "mean_difference": -0.183, "mean_absolute_difference_as_percent_of_the_mean_size": 30.5, "mean_absolute_difference_in_changes_between_members_as_percent_of_their_mean_size": 5.0}, "PBEsol against r²SCAN+rVV10": {"on_each_member's_sign": {"agree": 8, "disagree": 0}, "on_each_pair's_order": {"agree": 25, "disagree": 0, "too_close_to_tell": 3}, "mean_difference": -0.215, "mean_absolute_difference_as_percent_of_the_mean_size": 36.0, "mean_absolute_difference_in_changes_between_members_as_percent_of_their_mean_size": 24.1}, "LDA against r²SCAN+rVV10": {"on_each_member's_sign": {"agree": 8, "disagree": 0}, "on_each_pair's_order": {"agree": 23, "disagree": 1, "too_close_to_tell": 4}, "mean_difference": -0.198, "mean_absolute_difference_as_percent_of_the_mean_size": 33.0, "mean_absolute_difference_in_changes_between_members_as_percent_of_their_mean_size": 19.2}, "one-shot HSE06 against r²SCAN+rVV10": {"on_each_member's_sign": {"agree": 8, "disagree": 0}, "on_each_pair's_order": {"agree": 25, "disagree": 0, "too_close_to_tell": 3}, "mean_difference": -0.208, "mean_absolute_difference_as_percent_of_the_mean_size": 34.8, "mean_absolute_difference_in_changes_between_members_as_percent_of_their_mean_size": 19.2}, "HSE06 against r²SCAN+rVV10": {"on_each_member's_sign": {"agree": 8, "disagree": 0}, "on_each_pair's_order": {"agree": 25, "disagree": 0, "too_close_to_tell": 3}, "mean_difference": -0.213, "mean_absolute_difference_as_percent_of_the_mean_size": 35.5, "mean_absolute_difference_in_changes_between_members_as_percent_of_their_mean_size": 20.1}}}, {"quantity": "the film's energy over the compound's usual crystal, against free HF at 0 K, in meV per cation", "methods_and_checks": ["Single points, in VASP unless another code is named, on r²SCAN+rVV10 structures that the learned potential PET-MAD searched, at 0 K with static nuclei. One-shot HSE06 is HSE06's energy and levels on r²SCAN+rVV10's orbitals, without self-consistency. It hasn't been checked against measurements. A search with twice the effort, from another seed, found a lower form, by over 0.02 J/m², in 3 of 34 films with an ending or moved ions that keep their phase. The largest gain was 0.09 J/m², or 8% of their mean surface energy. The records give the forms so found, but a film with no such start may have missed as much."], "members": [{"member": "antipolar orthorhombic (Pbca), (100)", "note": "The bare film that its change counts from is only metastable, 0.37 J/m² over one that has left the phase, in r²SCAN+rVV10.", "r²SCAN+rVV10": 240.7, "r²SCAN": 208.0, "PBEsol": 191.0, "LDA": 181.1, "one-shot HSE06": 208.0, "HSE06": 206.8}, {"member": "monoclinic (P2₁/c), (001)", "r²SCAN+rVV10": 97.5, "r²SCAN": 49.7, "PBEsol": 50.5, "LDA": 50.8, "one-shot HSE06": 48.8, "HSE06": 47.9}, {"member": "monoclinic (P2₁/c), (010)", "r²SCAN+rVV10": 142.1, "r²SCAN": 95.2, "PBEsol": 94.6, "LDA": 96.2, "one-shot HSE06": 94.8, "HSE06": 93.9}, {"member": "monoclinic (P2₁/c), (100)", "r²SCAN+rVV10": 198.0, "r²SCAN": 148.7, "PBEsol": 135.6, "LDA": 142.8, "one-shot HSE06": 139.0, "HSE06": 137.4}, {"member": "non-polar orthorhombic (Pbcn), (100)", "note": "It was cut through a plane of cations, which left at least one face grooved or stepped, with its outer plane only partly filled. Its layers here are equal groups of cations in order of their heights as cut, and one may span two planes. It lies on another cut of the crystal than the one that breaks the fewest bonds, on which it ended higher or left its phase. Like films may lie on either cut, and a difference between them can be mainly due to that. The bare film that its change counts from lies on another cut of the crystal, so that change includes rearranging the film from one cut to the other. The bare film that its change counts from is only metastable, 0.37 J/m² over one that has left the phase, in r²SCAN+rVV10.", "r²SCAN+rVV10": 328.8, "r²SCAN": 243.3, "PBEsol": 250.7, "LDA": 322.4, "one-shot HSE06": 190.3, "HSE06": 188.5}, {"member": "polar orthorhombic (Pca2₁), (001)", "note": "It has left its phase, as it was cut, and its middle fits the monoclinic (P2₁/c) crystal.", "r²SCAN+rVV10": 125.0, "r²SCAN": 76.9, "PBEsol": 79.1, "LDA": 77.7, "one-shot HSE06": 74.6, "HSE06": 73.3}, {"member": "polar orthorhombic (Pca2₁), (010)", "note": "The bare film that its change counts from is only metastable, 0.44 J/m² over one that has left the phase, in r²SCAN+rVV10.", "r²SCAN+rVV10": 249.8, "r²SCAN": 216.0, "PBEsol": 199.2, "LDA": 190.9, "one-shot HSE06": 215.7, "HSE06": 214.5}, {"member": "polar orthorhombic (Pca2₁), (100)", "note": "The bare film that its change counts from is only metastable, 0.06 J/m² over one that has left the phase, in r²SCAN+rVV10.", "r²SCAN+rVV10": 125.2, "r²SCAN": 94.3, "PBEsol": 91.6, "LDA": 73.9, "one-shot HSE06": 104.0, "HSE06": 103.6}, {"member": "tetragonal (P4₂/nmc), (001)", "note": "It has left its phase, as it was cut, and its middle fits the monoclinic (P2₁/c) crystal. The bare film that its change counts from is only metastable, 0.19 J/m² over one that has left the phase, in r²SCAN+rVV10.", "r²SCAN+rVV10": 114.4, "r²SCAN": 73.3, "PBEsol": 67.8, "LDA": 43.5, "one-shot HSE06": 69.7, "HSE06": 68.1}, {"member": "tetragonal (P4₂/nmc), (110)", "note": "A film that we count as having left this phase is 0.78 J/m² lower in r²SCAN+rVV10. Any faces with which it leaves its phase are passed over, so its faces needn't be those that it has at other thicknesses.", "r²SCAN+rVV10": 315.2, "r²SCAN": 282.5, "PBEsol": 271.0, "LDA": 262.7, "one-shot HSE06": 292.0, "HSE06": 290.5}], "agreement": {"margin": 3.0, "all methods": {"on_each_member's_sign": {"agree": 10, "disagree": 0}, "on_each_pair's_order": {"agree": 39, "disagree": 6}}, "r²SCAN against r²SCAN+rVV10": {"on_each_member's_sign": {"agree": 10, "disagree": 0}, "on_each_pair's_order": {"agree": 42, "disagree": 1, "too_close_to_tell": 2}, "mean_difference": -44.9, "mean_absolute_difference_as_percent_of_the_mean_size": 23.2, "mean_absolute_difference_in_changes_between_members_as_percent_of_their_mean_size": 16.2}, "PBEsol against r²SCAN+rVV10": {"on_each_member's_sign": {"agree": 10, "disagree": 0}, "on_each_pair's_order": {"agree": 42, "disagree": 1, "too_close_to_tell": 2}, "mean_difference": -50.6, "mean_absolute_difference_as_percent_of_the_mean_size": 26.1, "mean_absolute_difference_in_changes_between_members_as_percent_of_their_mean_size": 12.4}, "LDA against r²SCAN+rVV10": {"on_each_member's_sign": {"agree": 10, "disagree": 0}, "on_each_pair's_order": {"agree": 43, "disagree": 1, "too_close_to_tell": 1}, "mean_difference": -49.5, "mean_absolute_difference_as_percent_of_the_mean_size": 25.5, "mean_absolute_difference_in_changes_between_members_as_percent_of_their_mean_size": 16.9}, "one-shot HSE06 against r²SCAN+rVV10": {"on_each_member's_sign": {"agree": 10, "disagree": 0}, "on_each_pair's_order": {"agree": 40, "disagree": 4, "too_close_to_tell": 1}, "mean_difference": -50.0, "mean_absolute_difference_as_percent_of_the_mean_size": 25.8, "mean_absolute_difference_in_changes_between_members_as_percent_of_their_mean_size": 31.9}, "HSE06 against r²SCAN+rVV10": {"on_each_member's_sign": {"agree": 10, "disagree": 0}, "on_each_pair's_order": {"agree": 40, "disagree": 4, "too_close_to_tell": 1}, "mean_difference": -51.2, "mean_absolute_difference_as_percent_of_the_mean_size": 26.4, "mean_absolute_difference_in_changes_between_members_as_percent_of_their_mean_size": 32.2}}}, {"quantity": "the film's gap, in eV", "methods_and_checks": ["Single points, in VASP unless another code is named, on r²SCAN+rVV10 structures that the learned potential PET-MAD searched, at 0 K with static nuclei. One-shot HSE06 is HSE06's energy and levels on r²SCAN+rVV10's orbitals, without self-consistency. The crystals' ionisation energies in HSE06, one-shot or self-consistent, against 9 from photoemission on oxides and GaN: 7% off on average (our mark is 10%), and 3 are too large in size; the changes between them are 71% off (mark 50%), and 24 of 27 go the right way. This missed our marks. A search with twice the effort, from another seed, found a lower form, by over 0.02 J/m², in 3 of 34 films with an ending or moved ions that keep their phase. The largest gain was 0.09 J/m², or 8% of their mean surface energy. The records give the forms so found, but a film with no such start may have missed as much. With hydrogen on the faces, the levels depend on which of several nearly tied arrangements is lowest. In 33 of our first 94 watered films with several forms, those within 0.1 eV of each other differed by over 0.5 eV in the vacuum's step, and by up to 1.9 eV, or 30% of an ionisation energy. One-shot gaps are wider than self-consistent ones by 10% in TiO2, 32% in CeO2, and within 5% of them in our other compounds that had both."], "members": [{"member": "antipolar orthorhombic (Pbca), (100)", "note": "The bare film that its change counts from is only metastable, 0.37 J/m² over one that has left the phase, in r²SCAN+rVV10.", "r²SCAN+rVV10": 4.78, "one-shot HSE06": 6.06, "HSE06": 5.94}, {"member": "monoclinic (P2₁/c), (001)", "r²SCAN+rVV10": 4.71, "one-shot HSE06": 5.93, "HSE06": 5.83}, {"member": "monoclinic (P2₁/c), (010)", "r²SCAN+rVV10": 4.74, "one-shot HSE06": 5.98, "HSE06": 5.86}, {"member": "monoclinic (P2₁/c), (100)", "r²SCAN+rVV10": 4.66, "one-shot HSE06": 5.92, "HSE06": 5.79}, {"member": "non-polar orthorhombic (Pbcn), (100)", "note": "It was cut through a plane of cations, which left at least one face grooved or stepped, with its outer plane only partly filled. Its layers here are equal groups of cations in order of their heights as cut, and one may span two planes. It lies on another cut of the crystal than the one that breaks the fewest bonds, on which it ended higher or left its phase. Like films may lie on either cut, and a difference between them can be mainly due to that. The bare film that its change counts from lies on another cut of the crystal, so that change includes rearranging the film from one cut to the other. The bare film that its change counts from is only metastable, 0.37 J/m² over one that has left the phase, in r²SCAN+rVV10.", "r²SCAN+rVV10": 5.38, "one-shot HSE06": 6.62, "HSE06": 6.5}, {"member": "polar orthorhombic (Pca2₁), (001)", "note": "It has left its phase, as it was cut, and its middle fits the monoclinic (P2₁/c) crystal.", "r²SCAN+rVV10": 4.67, "one-shot HSE06": 5.91, "HSE06": 5.79}, {"member": "polar orthorhombic (Pca2₁), (010)", "note": "The bare film that its change counts from is only metastable, 0.44 J/m² over one that has left the phase, in r²SCAN+rVV10.", "r²SCAN+rVV10": 4.83, "one-shot HSE06": 6.12, "HSE06": 6.01}, {"member": "polar orthorhombic (Pca2₁), (100)", "note": "The bare film that its change counts from is only metastable, 0.06 J/m² over one that has left the phase, in r²SCAN+rVV10.", "r²SCAN+rVV10": 4.94, "one-shot HSE06": 6.23, "HSE06": 6.12}, {"member": "tetragonal (P4₂/nmc), (001)", "note": "It has left its phase, as it was cut, and its middle fits the monoclinic (P2₁/c) crystal. The bare film that its change counts from is only metastable, 0.19 J/m² over one that has left the phase, in r²SCAN+rVV10.", "r²SCAN+rVV10": 4.83, "one-shot HSE06": 6.1, "HSE06": 5.98}, {"member": "tetragonal (P4₂/nmc), (110)", "note": "A film that we count as having left this phase is 0.78 J/m² lower in r²SCAN+rVV10. Any faces with which it leaves its phase are passed over, so its faces needn't be those that it has at other thicknesses.", "r²SCAN+rVV10": 4.63, "one-shot HSE06": 5.89, "HSE06": 5.75}], "agreement": {"margin": 0.05, "all methods": {"on_each_member's_sign": {"agree": 10, "disagree": 0}, "on_each_pair's_order": {"agree": 34, "disagree": 0, "too_close_to_tell": 11}}, "one-shot HSE06 against r²SCAN+rVV10": {"on_each_member's_sign": {"agree": 10, "disagree": 0}, "on_each_pair's_order": {"agree": 34, "disagree": 0, "too_close_to_tell": 11}, "mean_difference": 1.26, "mean_absolute_difference_as_percent_of_the_mean_size": 26.1, "mean_absolute_difference_in_changes_between_members_as_percent_of_their_mean_size": 12.8}, "HSE06 against r²SCAN+rVV10": {"on_each_member's_sign": {"agree": 10, "disagree": 0}, "on_each_pair's_order": {"agree": 35, "disagree": 0, "too_close_to_tell": 10}, "mean_difference": 1.14, "mean_absolute_difference_as_percent_of_the_mean_size": 23.7, "mean_absolute_difference_in_changes_between_members_as_percent_of_their_mean_size": 12.7}}}, {"quantity": "the crystal's ionisation energy through the film's faces, as their mean, in eV", "methods_and_checks": ["Single points, in VASP unless another code is named, on r²SCAN+rVV10 structures that the learned potential PET-MAD searched, at 0 K with static nuclei. One-shot HSE06 is HSE06's energy and levels on r²SCAN+rVV10's orbitals, without self-consistency. The crystals' ionisation energies in HSE06, one-shot or self-consistent, against 9 from photoemission on oxides and GaN: 7% off on average (our mark is 10%), and 3 are too large in size; the changes between them are 71% off (mark 50%), and 24 of 27 go the right way. This missed our marks. A search with twice the effort, from another seed, found a lower form, by over 0.02 J/m², in 3 of 34 films with an ending or moved ions that keep their phase. The largest gain was 0.09 J/m², or 8% of their mean surface energy. The records give the forms so found, but a film with no such start may have missed as much. With hydrogen on the faces, the levels depend on which of several nearly tied arrangements is lowest. In 33 of our first 94 watered films with several forms, those within 0.1 eV of each other differed by over 0.5 eV in the vacuum's step, and by up to 1.9 eV, or 30% of an ionisation energy. One-shot gaps are wider than self-consistent ones by 10% in TiO2, 32% in CeO2, and within 5% of them in our other compounds that had both."], "members": [{"member": "antipolar orthorhombic (Pbca), (100)", "note": "The bare film that its change counts from is only metastable, 0.37 J/m² over one that has left the phase, in r²SCAN+rVV10.", "r²SCAN+rVV10": 8.41, "one-shot HSE06": 9.17, "HSE06": 9.22}, {"member": "monoclinic (P2₁/c), (001)", "r²SCAN+rVV10": 7.87, "one-shot HSE06": 8.61, "HSE06": 8.62}, {"member": "monoclinic (P2₁/c), (010)", "r²SCAN+rVV10": 7.87, "one-shot HSE06": 8.61, "HSE06": 8.63}, {"member": "monoclinic (P2₁/c), (100)", "r²SCAN+rVV10": 8.31, "one-shot HSE06": 9.04, "HSE06": 9.1}, {"member": "non-polar orthorhombic (Pbcn), (100)", "note": "It was cut through a plane of cations, which left at least one face grooved or stepped, with its outer plane only partly filled. Its layers here are equal groups of cations in order of their heights as cut, and one may span two planes. It lies on another cut of the crystal than the one that breaks the fewest bonds, on which it ended higher or left its phase. Like films may lie on either cut, and a difference between them can be mainly due to that. The bare film that its change counts from lies on another cut of the crystal, so that change includes rearranging the film from one cut to the other. The bare film that its change counts from is only metastable, 0.37 J/m² over one that has left the phase, in r²SCAN+rVV10.", "r²SCAN+rVV10": 8.7, "one-shot HSE06": 9.44, "HSE06": 9.5}, {"member": "polar orthorhombic (Pca2₁), (001)", "note": "It has left its phase, as it was cut, and its middle fits the monoclinic (P2₁/c) crystal."}, {"member": "polar orthorhombic (Pca2₁), (010)", "note": "The bare film that its change counts from is only metastable, 0.44 J/m² over one that has left the phase, in r²SCAN+rVV10.", "r²SCAN+rVV10": 8.29, "one-shot HSE06": 9.05, "HSE06": 9.11}, {"member": "polar orthorhombic (Pca2₁), (100)", "note": "The bare film that its change counts from is only metastable, 0.06 J/m² over one that has left the phase, in r²SCAN+rVV10.", "r²SCAN+rVV10": 8.08, "one-shot HSE06": 8.83, "HSE06": 8.85}, {"member": "tetragonal (P4₂/nmc), (001)", "note": "It has left its phase, as it was cut, and its middle fits the monoclinic (P2₁/c) crystal. The bare film that its change counts from is only metastable, 0.19 J/m² over one that has left the phase, in r²SCAN+rVV10."}, {"member": "tetragonal (P4₂/nmc), (110)", "note": "A film that we count as having left this phase is 0.78 J/m² lower in r²SCAN+rVV10. Any faces with which it leaves its phase are passed over, so its faces needn't be those that it has at other thicknesses.", "r²SCAN+rVV10": 8.19, "one-shot HSE06": 8.9, "HSE06": 8.96}], "agreement": {"margin": 0.05, "all methods": {"on_each_member's_sign": {"agree": 8, "disagree": 0}, "on_each_pair's_order": {"agree": 26, "disagree": 0, "too_close_to_tell": 2}}, "one-shot HSE06 against r²SCAN+rVV10": {"on_each_member's_sign": {"agree": 8, "disagree": 0}, "on_each_pair's_order": {"agree": 26, "disagree": 0, "too_close_to_tell": 2}, "mean_difference": 0.741, "mean_absolute_difference_as_percent_of_the_mean_size": 9.0, "mean_absolute_difference_in_changes_between_members_as_percent_of_their_mean_size": 5.7}, "HSE06 against r²SCAN+rVV10": {"on_each_member's_sign": {"agree": 8, "disagree": 0}, "on_each_pair's_order": {"agree": 26, "disagree": 0, "too_close_to_tell": 2}, "mean_difference": 0.784, "mean_absolute_difference_as_percent_of_the_mean_size": 9.5, "mean_absolute_difference_in_changes_between_members_as_percent_of_their_mean_size": 9.1}}}, {"quantity": "the energy of the change from the bare film, against free HF at 0 K, in eV for each (HF taken up)", "methods_and_checks": ["Single points, in VASP unless another code is named, on r²SCAN+rVV10 structures that the learned potential PET-MAD searched, at 0 K with static nuclei. One-shot HSE06 is HSE06's energy and levels on r²SCAN+rVV10's orbitals, without self-consistency. It hasn't been checked against measurements. A search with twice the effort, from another seed, found a lower form, by over 0.02 J/m², in 3 of 34 films with an ending or moved ions that keep their phase. The largest gain was 0.09 J/m², or 8% of their mean surface energy. The records give the forms so found, but a film with no such start may have missed as much."], "members": [{"member": "antipolar orthorhombic (Pbca), (100)", "note": "The bare film that its change counts from is only metastable, 0.37 J/m² over one that has left the phase, in r²SCAN+rVV10.", "r²SCAN+rVV10": -2.591, "r²SCAN": -2.483, "PBEsol": -2.305, "LDA": -2.645, "one-shot HSE06": -2.307, "HSE06": -2.308}, {"member": "monoclinic (P2₁/c), (001)", "r²SCAN+rVV10": -2.761, "r²SCAN": -2.61, "PBEsol": -2.493, "LDA": -2.967, "one-shot HSE06": -2.367, "HSE06": -2.365}, {"member": "monoclinic (P2₁/c), (010)", "r²SCAN+rVV10": -2.101, "r²SCAN": -2.0, "PBEsol": -1.863, "LDA": -2.272, "one-shot HSE06": -1.787, "HSE06": -1.79}, {"member": "monoclinic (P2₁/c), (100)", "r²SCAN+rVV10": -2.55, "r²SCAN": -2.444, "PBEsol": -2.268, "LDA": -2.598, "one-shot HSE06": -2.266, "HSE06": -2.268}, {"member": "non-polar orthorhombic (Pbcn), (100)", "note": "It was cut through a plane of cations, which left at least one face grooved or stepped, with its outer plane only partly filled. Its layers here are equal groups of cations in order of their heights as cut, and one may span two planes. It lies on another cut of the crystal than the one that breaks the fewest bonds, on which it ended higher or left its phase. Like films may lie on either cut, and a difference between them can be mainly due to that. The bare film that its change counts from lies on another cut of the crystal, so that change includes rearranging the film from one cut to the other. The bare film that its change counts from is only metastable, 0.37 J/m² over one that has left the phase, in r²SCAN+rVV10.", "r²SCAN+rVV10": -3.101, "r²SCAN": -3.019, "PBEsol": -2.875, "LDA": -3.116, "one-shot HSE06": -2.864, "HSE06": -2.86}, {"member": "polar orthorhombic (Pca2₁), (010)", "note": "The bare film that its change counts from is only metastable, 0.44 J/m² over one that has left the phase, in r²SCAN+rVV10.", "r²SCAN+rVV10": -2.598, "r²SCAN": -2.492, "PBEsol": -2.312, "LDA": -2.647, "one-shot HSE06": -2.314, "HSE06": -2.315}, {"member": "polar orthorhombic (Pca2₁), (100)", "note": "The bare film that its change counts from is only metastable, 0.06 J/m² over one that has left the phase, in r²SCAN+rVV10.", "r²SCAN+rVV10": -2.65, "r²SCAN": -2.488, "PBEsol": -2.386, "LDA": -2.863, "one-shot HSE06": -2.222, "HSE06": -2.217}, {"member": "tetragonal (P4₂/nmc), (001)", "note": "It has left its phase, as it was cut, and its middle fits the monoclinic (P2₁/c) crystal. The bare film that its change counts from is only metastable, 0.19 J/m² over one that has left the phase, in r²SCAN+rVV10.", "r²SCAN+rVV10": -2.896, "r²SCAN": -2.803, "PBEsol": -2.693, "LDA": -3.2, "one-shot HSE06": -2.63, "HSE06": -2.628}, {"member": "tetragonal (P4₂/nmc), (110)", "note": "A film that we count as having left this phase is 0.78 J/m² lower in r²SCAN+rVV10. Any faces with which it leaves its phase are passed over, so its faces needn't be those that it has at other thicknesses.", "r²SCAN+rVV10": -2.585, "r²SCAN": -2.436, "PBEsol": -2.305, "LDA": -2.769, "one-shot HSE06": -2.209, "HSE06": -2.207}], "agreement": {"margin": 0.03, "all methods": {"on_each_member's_sign": {"agree": 9, "disagree": 0}, "on_each_pair's_order": {"agree": 27, "disagree": 7, "too_close_to_tell": 2}}, "r²SCAN against r²SCAN+rVV10": {"on_each_member's_sign": {"agree": 9, "disagree": 0}, "on_each_pair's_order": {"agree": 30, "disagree": 0, "too_close_to_tell": 6}, "mean_difference": 0.118, "mean_absolute_difference_as_percent_of_the_mean_size": 4.4, "mean_absolute_difference_in_changes_between_members_as_percent_of_their_mean_size": 10.9}, "PBEsol against r²SCAN+rVV10": {"on_each_member's_sign": {"agree": 9, "disagree": 0}, "on_each_pair's_order": {"agree": 33, "disagree": 0, "too_close_to_tell": 3}, "mean_difference": 0.259, "mean_absolute_difference_as_percent_of_the_mean_size": 9.8, "mean_absolute_difference_in_changes_between_members_as_percent_of_their_mean_size": 11.3}, "LDA against r²SCAN+rVV10": {"on_each_member's_sign": {"agree": 9, "disagree": 0}, "on_each_pair's_order": {"agree": 32, "disagree": 1, "too_close_to_tell": 3}, "mean_difference": -0.138, "mean_absolute_difference_as_percent_of_the_mean_size": 5.2, "mean_absolute_difference_in_changes_between_members_as_percent_of_their_mean_size": 38.4}, "one-shot HSE06 against r²SCAN+rVV10": {"on_each_member's_sign": {"agree": 9, "disagree": 0}, "on_each_pair's_order": {"agree": 28, "disagree": 4, "too_close_to_tell": 4}, "mean_difference": 0.319, "mean_absolute_difference_as_percent_of_the_mean_size": 12.0, "mean_absolute_difference_in_changes_between_members_as_percent_of_their_mean_size": 25.0}, "HSE06 against r²SCAN+rVV10": {"on_each_member's_sign": {"agree": 9, "disagree": 0}, "on_each_pair's_order": {"agree": 28, "disagree": 4, "too_close_to_tell": 4}, "mean_difference": 0.319, "mean_absolute_difference_as_percent_of_the_mean_size": 12.1, "mean_absolute_difference_in_changes_between_members_as_percent_of_their_mean_size": 25.2}}}, {"quantity": "the mean surface stress, in N/m", "methods_and_checks": ["Single points, in VASP unless another code is named, on r²SCAN+rVV10 structures that the learned potential PET-MAD searched, at 0 K with static nuclei. One-shot HSE06 is HSE06's energy and levels on r²SCAN+rVV10's orbitals, without self-consistency. It hasn't been checked against measurements. A search with twice the effort, from another seed, found a lower form, by over 0.02 J/m², in 3 of 34 films with an ending or moved ions that keep their phase. The largest gain was 0.09 J/m², or 8% of their mean surface energy. The records give the forms so found, but a film with no such start may have missed as much."], "members": [{"member": "antipolar orthorhombic (Pbca), (100)", "note": "The bare film that its change counts from is only metastable, 0.37 J/m² over one that has left the phase, in r²SCAN+rVV10.", "r²SCAN+rVV10": -1.36}, {"member": "monoclinic (P2₁/c), (001)", "r²SCAN+rVV10": 1.47}, {"member": "monoclinic (P2₁/c), (010)", "r²SCAN+rVV10": 1.35}, {"member": "monoclinic (P2₁/c), (100)", "r²SCAN+rVV10": 0.22}, {"member": "non-polar orthorhombic (Pbcn), (100)", "note": "It was cut through a plane of cations, which left at least one face grooved or stepped, with its outer plane only partly filled. Its layers here are equal groups of cations in order of their heights as cut, and one may span two planes. It lies on another cut of the crystal than the one that breaks the fewest bonds, on which it ended higher or left its phase. Like films may lie on either cut, and a difference between them can be mainly due to that. The bare film that its change counts from lies on another cut of the crystal, so that change includes rearranging the film from one cut to the other. The bare film that its change counts from is only metastable, 0.37 J/m² over one that has left the phase, in r²SCAN+rVV10.", "r²SCAN+rVV10": -0.26}, {"member": "polar orthorhombic (Pca2₁), (001)", "note": "It has left its phase, as it was cut, and its middle fits the monoclinic (P2₁/c) crystal."}, {"member": "polar orthorhombic (Pca2₁), (010)", "note": "The bare film that its change counts from is only metastable, 0.44 J/m² over one that has left the phase, in r²SCAN+rVV10.", "r²SCAN+rVV10": -1.13}, {"member": "polar orthorhombic (Pca2₁), (100)", "note": "The bare film that its change counts from is only metastable, 0.06 J/m² over one that has left the phase, in r²SCAN+rVV10.", "r²SCAN+rVV10": 0.15}, {"member": "tetragonal (P4₂/nmc), (001)", "note": "It has left its phase, as it was cut, and its middle fits the monoclinic (P2₁/c) crystal. The bare film that its change counts from is only metastable, 0.19 J/m² over one that has left the phase, in r²SCAN+rVV10."}, {"member": "tetragonal (P4₂/nmc), (110)", "note": "A film that we count as having left this phase is 0.78 J/m² lower in r²SCAN+rVV10. Any faces with which it leaves its phase are passed over, so its faces needn't be those that it has at other thicknesses.", "r²SCAN+rVV10": 3.02}]}, {"quantity": "the polar shift in the film's middle, as a percentage of the crystal's", "methods_and_checks": ["Single points, in VASP unless another code is named, on r²SCAN+rVV10 structures that the learned potential PET-MAD searched, at 0 K with static nuclei. One-shot HSE06 is HSE06's energy and levels on r²SCAN+rVV10's orbitals, without self-consistency. It hasn't been checked against measurements. A search with twice the effort, from another seed, found a lower form, by over 0.02 J/m², in 3 of 34 films with an ending or moved ions that keep their phase. The largest gain was 0.09 J/m², or 8% of their mean surface energy. The records give the forms so found, but a film with no such start may have missed as much. With hydrogen on the faces, the levels depend on which of several nearly tied arrangements is lowest. In 33 of our first 94 watered films with several forms, those within 0.1 eV of each other differed by over 0.5 eV in the vacuum's step, and by up to 1.9 eV, or 30% of an ionisation energy."], "members": [{"member": "polar orthorhombic (Pca2₁), (001)", "note": "It has left its phase, as it was cut, and its middle fits the monoclinic (P2₁/c) crystal."}, {"member": "polar orthorhombic (Pca2₁), (010)", "note": "The bare film that its change counts from is only metastable, 0.44 J/m² over one that has left the phase, in r²SCAN+rVV10.", "r²SCAN+rVV10": 103.0}, {"member": "polar orthorhombic (Pca2₁), (100)", "note": "The bare film that its change counts from is only metastable, 0.06 J/m² over one that has left the phase, in r²SCAN+rVV10.", "r²SCAN+rVV10": 97.0}]}]}